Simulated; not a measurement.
{"material": "AlN with Ca on 8.33% of the cation sites and Hf on 8.33% of the cation sites, as a (0001) film at -1% biaxial strain", "series": ["AlN with 4 X on cation sites and 4 Hf on cation sites, in a cell of 48 formula units, as a film at -1% strain: the element X changes", "AlN with 4 Ca on cation sites and 4 X on cation sites, in a cell of 48 formula units, as a film at -1% strain: the element X changes", "AlN with 4 Ca on cation sites and 4 Hf on cation sites, in a cell of 48 formula units, as a film: the strain changes", "AlN with n Ca on cation sites and n Hf on cation sites, in a cell of 48 formula units, as a film at -1% strain: the number n changes"], "method": "Plane-wave PAW DFT in our DFT code, with static nuclei, in a neutral periodic cell of 48 formula units, Al40Ca4Hf4N48. Structures were searched with the learned potential PET-MAD, which also proposed the steps, and relaxed on r²SCAN+rVV10's forces at the k-point (¼, ¼, ¼). Values in r²SCAN, PBEsol and LDA are each relaxed again in that functional, on its own lattice, and HSE06's are single points on the r²SCAN+rVV10 structures. Energies, gaps and charges are taken on four k-points that include Γ, after a search for lower electronic states, which also tries spin in the main method, and in the others if the gap is narrow. A gap is between the last filled and the first empty level there, a defect's included. The smooth cutoff is centred at 570 eV, or 510 eV in HSE06. The film is a bulk cell with no surfaces, whose plane is held at this strain from the same composition's stress-free wurtzite phase (positive is tensile). Its height is free. The cations are in one fixed quasi-random arrangement. Coordinations are Hoppe's effective ones, with their weighted bond lengths. The dopants' and vacancies' sites aren't searched again in the reversed state, so it can differ in energy. Uniform reversal is a climbing elastic band on which the columns of atoms along c are held in step. The atoms are otherwise free. A barrier is its top over the starting state. That top wasn't tested for a second unstable direction, so a lower way may lie beside it. The polarisation is half the charge that a reversal moves along c, by Berry phases. Those phases, and the images' and the reversed state's energies, are at (¼, ¼, ¼). The steepest slope is the field along c at which the band's own path would run downhill throughout. Nothing is relaxed in a field, so it only estimates the intrinsic coercive field. Real films switch by nuclei and moving walls, at lower fields. The free path holds no atoms, and its barrier depends on the cell's size. It was searched with PET-MAD, on which its way between the saddles rests. The other methods have only the saddle that is highest in the main one.", "known_errors": ["The checks against measurements give mean differences, for r²SCAN+rVV10 unless another method is named. Our marks were set beforehand. A value's is in brackets, and changes between compositions or stresses have to be within 50% of their size, with 80% going the right way.", "The polarisation, against the remanent one of AlScN, AlBN, AlYN, AlGdN, GaScN and ZnMgO films: 7% off on 15 values (mark 10%); the changes are 37% off; 6 of 6 go the right way. This met our marks.", "The steepest slope of a uniform reversal's energy against its polarisation, in stress-free cells, against alloy films' coercive fields: 4.0 times as large on 9 values (mark 50%). This missed our marks. In clamped AlScN it's 6 times. Films switch by nuclei and moving walls.", "That slope's relative changes, against those of coercive fields: the changes are 39% off; 12 of 14 go the right way. This met our marks.", "Barriers have no measured values. Other dopants weren't checked, nor the effects of vacancies.", "VASP's r²SCAN+rVV10 differs by 1% on 6 barriers (of 228 meV per formula unit on average).", "In undoped crystals, on 24 barriers (of 409 meV per formula unit on average), the differences from the RPA are 3% for r²SCAN+rVV10, 4% for r²SCAN, 8% for PBEsol, 4% for LDA and 2% for HSE06.", "The free path is searched twice, the second time harder, and the lower sound one is kept. ", "Our DFT code warns that the Berry phases' mesh is coarse, but 2×2×4 k-points changed 7 polarisations by 0.2% at most.", "Another quasi-random arrangement of the dopants changed 12 uniform barriers by 4% on average, and 19 meV per formula unit at most."], "starting_state": {"r²SCAN+rVV10": {"a_A": 3.171, "c_A": 5.084, "c_over_a": 1.603, "mean_u": 0.383, "least_and_most_buckling_of_a_column_A": [0.27, 0.7], "volume_per_cation_site_A3": 22.13, "by_element": {"Al": {"coordination": 3.9, "bond_A": 1.893, "bader_charge_e": 2.49}, "Ca": {"coordination": 4.0, "bond_A": 2.239, "bader_charge_e": 1.43}, "Hf": {"coordination": 4.1, "bond_A": 2.043, "bader_charge_e": 2.33}, "N": {"coordination": 3.7, "bond_A": 1.908, "bader_charge_e": -2.39}}, "mean_stress_in_the_plane_GPa": -3.9}, "gap_eV": {"r²SCAN+rVV10": 2.87, "HSE06": 3.68}}, "uniform_reversal": {"by the layered hexagonal structure": {"motion": "Each buckled layer flattens, and buckles the other way.", "barrier_meV_per_formula_unit": {"r²SCAN+rVV10": 436.6, "r²SCAN": 440.1, "PBEsol": 393.1, "LDA": 399.9, "HSE06": 433.9}, "polarisation_uC_per_cm2": {"r²SCAN+rVV10": 128.0, "r²SCAN": 127.8, "PBEsol": 127.1, "LDA": 129.0}, "steepest_slope_as_a_field_there_and_back_MV_per_cm": {"r²SCAN+rVV10": [35.7, 34.3], "r²SCAN": [35.8, 34.4], "PBEsol": [32.4, 31.0], "LDA": [33.7, 32.1]}, "reversed_state's_energy_meV_per_formula_unit": {"r²SCAN+rVV10": 17.5, "r²SCAN": 17.3, "PBEsol": 16.1, "LDA": 16.5}, "r²SCAN+rVV10": {"anions'_mean_travel_against_the_cations_A": 1.191, "effective_charge_of_an_anion_over_that_travel_e": -2.97, "images": {"charge_switched_uC_per_cm2": [0.0, 5.9, 17.7, 38.0, 65.2, 95.7, 127.7, 159.5, 189.9, 216.9, 237.2, 249.5, 256.1], "energy_meV_per_formula_unit": [0.0, 16.6, 72.1, 170.9, 295.5, 397.7, 436.5, 398.1, 298.5, 178.7, 84.9, 32.8, 17.5], "largest_force_left_eV_per_A": 0.06}}, "top": {"r²SCAN+rVV10": {"a_A": 3.171, "c_A": 4.604, "c_over_a": 1.452, "mean_u": 0.5003, "least_and_most_buckling_of_a_column_A": [-0.02, 0.0], "volume_per_cation_site_A3": 20.05, "by_element": {"Al": {"coordination": 3.3, "bond_A": 1.814, "bader_charge_e": 2.52}, "Ca": {"coordination": 4.4, "bond_A": 2.152, "bader_charge_e": 1.35}, "Hf": {"coordination": 4.2, "bond_A": 2.02, "bader_charge_e": 2.34}, "N": {"coordination": 3.2, "bond_A": 1.835, "bader_charge_e": -2.4}}, "mean_stress_in_the_plane_GPa": -34.1}, "gap_eV": {"r²SCAN+rVV10": 2.27, "HSE06": 2.98}}}}, "lowest_free_path_found": {"search": "PET-MAD relaxed 10 paths, towards 1 reversed state. The one that was kept, by its r²SCAN+rVV10 top, began as the route by the layered hexagonal structure, taken by single columns. It has 20 high summits in PET-MAD, of which r²SCAN+rVV10 refined 2.", "barrier_meV_per_formula_unit": {"r²SCAN+rVV10": 75.6, "r²SCAN": 72.4, "PBEsol": 72.5, "LDA": 75.8, "HSE06": 71.6}, "r²SCAN+rVV10": {"barrier_eV_per_cell": 3.63, "barrier_over_the_lowest_uniform_one": 0.17, "columns_at_the_top": {"under a fifth of the way": 10, "on their way": 1, "over four fifths of the way": 13}}, "top": {"r²SCAN+rVV10": {"a_A": 3.171, "c_A": 5.142, "c_over_a": 1.622, "mean_u": 0.5121, "least_and_most_buckling_of_a_column_A": [-0.72, 0.71], "volume_per_cation_site_A3": 22.39, "by_element": {"Al": {"coordination": 3.9, "bond_A": 1.884, "bader_charge_e": 2.5}, "Ca": {"coordination": 4.0, "bond_A": 2.243, "bader_charge_e": 1.43}, "Hf": {"coordination": 4.1, "bond_A": 2.044, "bader_charge_e": 2.34}, "N": {"coordination": 3.7, "bond_A": 1.9, "bader_charge_e": -2.39}}, "mean_stress_in_the_plane_GPa": -5.7}, "gap_eV": {"r²SCAN+rVV10": 3.16, "HSE06": 4.01}}}, "changes": {"from": "AlN with Ca on 8.33% of the cation sites and Hf on 8.33% of the cation sites, as a (0001) film at 0% biaxial strain", "the barrier to uniform reversal by the layered hexagonal structure, in meV per formula unit": {"r²SCAN+rVV10": 72.3, "r²SCAN": 70.4, "PBEsol": 71.2, "LDA": 74.4, "HSE06": 70.9, "methods_agree_on_the_sign": "yes"}, "the barrier on the lowest free path found, in meV per formula unit": {"r²SCAN+rVV10": 1.5, "r²SCAN": 1.5, "PBEsol": 1.4, "LDA": 1.8, "HSE06": 1.2, "methods_agree_on_the_sign": "too close to tell"}, "the polarisation that reverses by the layered hexagonal structure, in μC/cm²": {"r²SCAN+rVV10": 5.3, "r²SCAN": 5.2, "PBEsol": 5.6, "LDA": 5.8, "methods_agree_on_the_sign": "yes"}}, "r²SCAN+rVV10_structure_at_the_top_by_the_layered_hexagonal_structure": {"cell_A": [[9.513, 0.0, 0.0], [0.0, 10.984, 0.0], [0.0, 0.0, 9.209]], "fractional_positions": {"Al": "0.0034 0.0001 0.9738; 0.1603 0.2450 0.9736; 0.9979 0.1625 0.2174; 0.1645 0.4106 0.2041; 0.9925 0.9990 0.4679; 0.1529 0.2500 0.4663; 0.9942 0.1646 0.7240; 0.1568 0.4033 0.7312; 0.0055 0.5024 0.9587; 0.1652 0.7581 0.9506; 0.0056 0.6731 0.2138; 0.1650 0.9234 0.2334; 0.9946 0.5052 0.4839; 0.1611 0.7510 0.4904; 0.9981 0.6665 0.7272; 0.1592 0.9245 0.7087; 0.3251 0.9987 0.9716; 0.4986 0.2485 0.9702; 0.3298 0.1726 0.2049; 0.5015 0.4056 0.2122; 0.5108 0.2479 0.4706; 0.3257 0.1644 0.7372; 0.3329 0.4918 0.9562; 0.4971 0.7485 0.9463; 0.4949 0.9279 0.2324; 0.5038 0.7518 0.4954; 0.5000 0.9261 0.7117; 0.8359 0.2542 0.9613; 0.6665 0.1624 0.2085; 0.6728 0.9983 0.4718; 0.8308 0.2471 0.4808; 0.6703 0.1597 0.7336; 0.8422 0.4170 0.7221; 0.6705 0.5032 0.9519; 0.8407 0.7478 0.9588; 0.8372 0.9204 0.2117; 0.6769 0.5050 0.4925; 0.8391 0.7550 0.4843; 0.6778 0.6762 0.7212; 0.8376 0.9185 0.7307", "Ca": "0.3315 0.0209 0.4728; 0.5176 0.4024 0.7257; 0.3313 0.6638 0.7212; 0.6606 0.9952 0.9708", "Hf": "0.3273 0.6638 0.2169; 0.3303 0.4757 0.4779; 0.8391 0.4159 0.2222; 0.6677 0.6748 0.2222", "N": "0.9997 0.0025 0.2221; 0.1576 0.2480 0.2061; 0.9951 0.1639 0.4725; 0.1374 0.4092 0.4635; 0.9959 0.0043 0.7197; 0.1578 0.2425 0.7334; 0.9934 0.1655 0.9690; 0.1658 0.4129 0.9725; 0.0164 0.5113 0.2143; 0.1589 0.7612 0.2182; 0.9985 0.6655 0.4770; 0.1483 0.9101 0.4678; 0.0038 0.4997 0.7282; 0.1460 0.7635 0.7231; 0.0047 0.6650 0.9639; 0.1630 0.9191 0.9753; 0.3288 0.0084 0.2167; 0.5017 0.2434 0.2095; 0.3308 0.2170 0.4660; 0.5286 0.4114 0.4612; 0.3262 0.9999 0.7282; 0.4990 0.2165 0.7310; 0.3293 0.1678 0.9761; 0.5026 0.4191 0.9770; 0.3332 0.4791 0.2287; 0.4935 0.7657 0.2245; 0.3326 0.6665 0.4654; 0.5141 0.9111 0.4734; 0.3172 0.4754 0.7064; 0.5216 0.7608 0.7176; 0.3302 0.6585 0.9762; 0.4713 0.9029 0.9707; 0.6681 0.9981 0.2285; 0.8333 0.2393 0.2253; 0.6699 0.1634 0.4684; 0.8355 0.4166 0.4697; 0.6738 0.9978 0.7134; 0.8309 0.2538 0.7180; 0.6709 0.1874 0.9733; 0.8391 0.4205 0.9750; 0.6565 0.4967 0.2162; 0.8484 0.7568 0.2222; 0.6722 0.6682 0.4682; 0.8339 0.9151 0.4688; 0.6968 0.5168 0.7277; 0.8393 0.7541 0.7211; 0.6683 0.6702 0.9747; 0.8547 0.9054 0.9735"}}, "run_times": ["one route's r²SCAN+rVV10 relaxations and elastic bands in our DFT code, with starts and steps from PET-MAD (96 atoms): 831 s on 8 vCPUs (AMD EPYC 9755).", "a search for paths with PET-MAD, and its r²SCAN+rVV10 saddles in our DFT code, 2 runs (96 atoms): 2,101 to 7,627 s each on 16 vCPUs (AMD EPYC 9755, Intel Xeon 6975P-C).", "r²SCAN+rVV10 single points in our DFT code, with a search for lower electronic states and Bader charges (96 atoms): 547 s on 8 vCPUs (Intel Xeon 6975P-C).", "the phases, bands and saddle relaxed again in r²SCAN, in our DFT code, with steps from PET-MAD (96 atoms): 615 s on 8 vCPUs (Intel Xeon 6975P-C).", "r²SCAN single points in our DFT code, with a search for lower electronic states (96 atoms): 233 s on 8 vCPUs (AMD EPYC 9755).", "the phases, bands and saddle relaxed again in PBEsol, in our DFT code, with steps from PET-MAD (96 atoms): 321 s on 8 vCPUs (AMD EPYC 9755).", "PBEsol single points in our DFT code, with a search for lower electronic states (96 atoms): 41 s on 8 vCPUs (AMD EPYC 9755).", "the phases, bands and saddle relaxed again in LDA, in our DFT code, with steps from PET-MAD (96 atoms): 360 s on 8 vCPUs (AMD EPYC 9755).", "LDA single points in our DFT code, with a search for lower electronic states (96 atoms): 51 s on 8 vCPUs (AMD EPYC 9755).", "HSE06 single points in our DFT code, with a search for lower electronic states (96 atoms): 26 s on one H100.", "r²SCAN+rVV10 single points in our DFT code, with a search for lower electronic states and Berry phases (96 atoms): 504 s on 8 vCPUs (AMD EPYC 9755).", "r²SCAN single points in our DFT code, with a search for lower electronic states and Berry phases (96 atoms): 355 s on 8 vCPUs (AMD EPYC 9755).", "PBEsol single points in our DFT code, with a search for lower electronic states and Berry phases (96 atoms): 103 s on 8 vCPUs (AMD EPYC 9755).", "LDA single points in our DFT code, with a search for lower electronic states and Berry phases (96 atoms): 79 s on 8 vCPUs (AMD EPYC 9755)."]}